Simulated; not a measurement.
{"formula": "Ni2Au", "space_group": "Fd-3m", "property": "relaxed structure and formation energy", "method": {"name": "r²SCAN", "program": "our DFT code", "known_error": "On magnetic metals in our tests, it missed measured formation enthalpies by 0.08 eV per atom and volumes by 2% on average. Its competing phases and elements may have used any of our builds. Put on one zero, their energies agreed within 0.13 meV per atom in nine of ten, but about one magnetic run in fifty ended in another state."}, "notes": ["A learned potential took the relaxation's first steps, and DFT finished it. No distortion of lower symmetry was looked for, except any that an order of spins or orbitals brings, so the crystal may be unstable against one.", "The values with spin–orbit coupling rest on a further run, with no atom moved and the spins started along c. All the others leave it out. In our tests on six compounds, our DFT code and VASP differed by 0.01 eV per atom on average in the coupling's effect on the formation energy.", "The hull is built from a list of measured and predicted phases of these elements, in the same method. Most of those were relaxed by a learned potential and then loosely by DFT, which in a few left the potential's cell as it was.", "In our tests the cohesive energies of 22 transition metals missed by 0.4 eV per atom on average, and a compound carries its elements' errors in proportion.", "The states at the Fermi level are averaged over about 0.1 eV.", "The formation energy is relative to ferromagnetic fcc Ni and fcc Au.", "Our list of phases has no other structure of this formula, so none was compared.", "r²SCAN can give a metal moments that are too large, or that the real one lacks, and can choose the wrong order."], "caution": "Some of these results are doubtful; see the notes after them.", "structure": {"origin_choice": 2, "cell": {"a": 6.731}, "sites": [["Ni", "16c", 0, 0, 0], ["Au", "8b", 0.375, 0.375, 0.375]], "relaxed_in": "r²SCAN", "before_relaxation": {"source": "a calculated one from the Alexandria database", "space_group": "Fd-3m", "origin_choice": 2, "cell": {"a": 6.803}, "sites": [["Ni", "16c", 0, 0, 0], ["Au", "8b", 0.375, 0.375, 0.375]]}}, "values": {"formation_energy_eV_per_atom": 0.14, "energy_above_hull_meV_per_atom": 140, "cohesive_energy_eV_per_atom": 4.1, "band_gap_eV": 0.0, "states_at_fermi_level_per_eV_per_atom": 0.81, "unenhanced_sommerfeld_coefficient_mJ_per_K2_per_mol_of_atoms": 1.92, "density_g_per_cm3": 13.69, "volume_Å3_per_atom": 12.71, "magnetic_order": "ferromagnetic", "kind_of_order_is_decided_in_this_method": false, "net_moment_μB_per_formula_unit": 1.06, "formation_energy_with_spin_orbit_eV_per_atom": 0.126, "band_gap_with_spin_orbit_eV": 0.0, "states_at_fermi_level_with_spin_orbit_per_eV_per_atom": 0.8, "dimensions_of_bonding": 3, "is_polar": false, "nearest_neighbours_Å": {"Ni–Ni": 2.38, "Ni–Au": 2.79}, "neighbours": {"Ni": "6 Ni at 2.38 Å and 6 Au at 2.79 Å [icosahedron]", "Au": "12 Ni at 2.79 Å and 4 Au at 2.91 Å"}, "lowest_mixture_of_other_formulas": [{"formula": "Ni", "share_of_atoms": 0.667}, {"formula": "Au", "share_of_atoms": 0.333}], "energy_above_that_mixture_meV_per_atom": 140}, "notes_on_the_results": {"notes": ["The magnetic order is undecided, since the lowest states are too close to rank with confidence."]}, "run_times": {"relaxation_and_ground_state": ["The learned potential PET-OMat, first guess at the structure, which DFT may not use (6 atoms): 13 s on 4 vCPUs (AMD EPYC).", "Our DFT code, r²SCAN single point, 8 runs: from 4 s (6 atoms, 432 k-points, light settings) to 70 s (12 atoms, 256 k-points, spin-polarised, light settings) on 4 vCPUs (Intel Xeon), summing to 2.8 min.", "Our DFT code, r²SCAN single point (12 atoms, 864 k-points, spin-polarised): 34 s on 16 vCPUs (Intel Xeon).", "Our DFT code, r²SCAN relaxation (6 atoms, 8×8×8 k-mesh, spin-polarised, 5 steps): 19 s on 4 vCPUs (Intel Xeon).", "Our DFT code, r²SCAN single point, 2 runs (spin-polarised, light settings): 71 s (6 atoms, 432 k-points) and 4.0 min (12 atoms, 216 k-points) on 4 vCPUs (Intel Xeon).", "Our DFT code, r²SCAN single point with band energies (6 atoms, 12×12×12 k-mesh, bands at 108 k-points, spin-polarised): 37 s on 4 vCPUs (Intel Xeon).", "Our DFT code, r²SCAN single point with density of states (6 atoms, 6×6×6 k-mesh, 12×12×12 k-mesh for the density of states, spin-polarised): 18 s on 4 vCPUs (Intel Xeon).", "Our DFT code, r²SCAN+SOC single point with density of states (6 atoms, 6×6×6 k-mesh, 12×12×12 k-mesh for the density of states): 29 s on 16 vCPUs (Intel Xeon).", "Together these used 55 vCPU-minutes."]}}